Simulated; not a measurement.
{"formula": "C13H18BrNO2S", "space_group": "P-1", "property": "spin–orbit splittings at the band edges", "method": {"name": "r²SCAN with spin–orbit coupling", "program": "dft", "known_error": "In our tests on 11 semiconductors with no atom heavier than tellurium, r²SCAN's split-off energies were typically 5% under the measured ones (in Carrier and Wei, arXiv:cond-mat/0403409), while its gaps are usually too narrow, and its spin splittings have had only one test against measurement (Sakano et al., arXiv:1205.3005)."}, "notes": ["The bands, and so the gap, were made self-consistent with spin–orbit coupling, with no atom moved.", "The crystal has an inversion, which with time reversal keeps every level twofold, so no band's spins are split.", "Coordinates of k are in the reciprocal axes of the conventional cell.", "The remaining notes are on the crystal's structure and ground state.", "In a crystal of molecules, the gap in r²SCAN+rVV10 was typically 35 to 45% narrower than by G₀W₀ in our tests."], "values": {"r²SCAN_gap_without_the_coupling_eV": 4.17, "r²SCAN_gap_with_the_coupling_eV": 4.17, "valence_top_at": "zone-boundary point k = (0, 0.5, 0.5)", "conduction_bottom_at": "Γ", "valence_spin_splitting_meV": 0, "valence_spin_splitting_coefficient_α_eV_Å": 0, "conduction_spin_splitting_meV": 0, "conduction_spin_splitting_coefficient_α_eV_Å": 0}, "structure": {"cell": {"a": 6.687, "b": 9.168, "c": 11.466, "alpha": 75.54, "beta": 79.87, "gamma": 87.85}, "sites": [["C", "2i", 0.0177, 0.1275, 0.2109], ["C", "2i", 0.0225, 0.8202, 0.589], ["C", "2i", 0.0658, 0.2264, 0.5074], ["C", "2i", 0.0987, 0.1703, 0.3008], ["C", "2i", 0.0979, 0.4512, 0.857], ["C", "2i", 0.136, 0.3665, 0.7562], ["C", "2i", 0.1892, 0.9049, 0.7692], ["C", "2i", 0.2292, 0.8552, 0.5704], ["C", "2i", 0.2937, 0.5243, 0.8663], ["C", "2i", 0.3131, 0.8976, 0.6595], ["C", "2i", 0.303, 0.249, 0.7754], ["C", "2i", 0.4573, 0.4061, 0.8919], ["C", "2i", 0.4968, 0.3137, 0.7978], ["H", "2i", -0.0188, 0.5362, 0.8375], ["H", "2i", 0.0212, 0.3415, 0.5106], ["H", "2i", 0.0095, 0.154, 0.5978], ["H", "2i", -0.0024, 0.311, 0.7504], ["H", "2i", 0.0381, 0.374, 0.9449], ["H", "2i", 0.116, 0.1197, 0.1267], ["H", "2i", 0.0787, 0.1343, 0.9213], ["H", "2i", 0.1825, 0.4466, 0.6678], ["H", "2i", 0.2313, 0.2224, 0.4898], ["H", "2i", 0.2592, 0.1974, 0.2841], ["H", "2i", 0.2665, 0.586, 0.9375], ["H", "2i", 0.3251, 0.8478, 0.4853], ["H", "2i", 0.3398, 0.202, 0.6953], ["H", "2i", 0.3474, 0.6067, 0.7803], ["H", "2i", 0.4098, 0.3259, 0.9807], ["H", "2i", 0.3939, 0.7754, 0.1799], ["H", "2i", 0.4737, 0.923, 0.6457], ["H", "2i", 0.4002, 0.5432, 0.1033], ["O", "2i", 0.1942, 0.8646, 1.0016], ["O", "2i", 0.5113, 0.9506, 0.852], ["N", "2i", 0.2287, 0.1276, 0.8845], ["S", "2i", 0.2941, 0.9549, 0.8849], ["Br", "2i", 0.3689, 0.5573, 0.3616]], "relaxed_in": "r²SCAN+rVV10", "starting_structure": "a measured one from the Crystallography Open Database"}, "ground_state": {"method": "r²SCAN+rVV10", "program": "dft", "energy_above_hull_meV_per_atom": 175, "magnetic_order": "none"}, "notes_on_the_results": {"notes": ["Without the coupling, neither edge is a threefold level that lies clear of the other bands, so no split-off energy is given.", "The remaining notes are on the crystal's structure and ground state.", "Its volume ends 10% smaller than in the measured structure from which it began. The calculation leaves out thermal and zero-point expansion."]}, "run_times": {"this_property": ["r²SCAN single point, 2 runs (72 atoms): 15 s (18 k-points) and 33 s (60 k-points) on 16 vCPUs (Intel Xeon).", "r²SCAN single point with band energies, 2 runs (72 atoms, 18 k-points): 35 s (bands at 45 k-points) and 95 s (bands at 95 k-points) on 16 vCPUs (Intel Xeon).", "r²SCAN+SOC single point with band energies (72 atoms, 18 k-points, with a search for the band edges over many further k-points): 54 s on 16 vCPUs (Intel Xeon).", "Together these used 62 vCPU-minutes."]}}